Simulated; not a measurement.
{"formula": "ZnSbO2Br", "space_group": "P2_1/m", "property": "orbital make-up of the electronic states", "method": {"name": "r²SCAN+rVV10, with Löwdin's projections of the states", "program": "our DFT code", "known_error": "In our tests on 61 crystals, our DFT code and VASP agreed within 0.05 eV on a centre and 1 point on a share nine times in ten, but another choice of orbitals often changes a share by 10 to 60% of itself, and typically moves a centre by 0.1 eV, or by 0.3 for an early metal's d and 0.7 for a metal's p."}, "notes": ["Our DFT code projects the states on free atoms' orbitals, made orthogonal by Löwdin's method, and our own script averages over energy, so counts and shares are approximate.", "A shell's centre is the mean energy of the middle 80% of its filled states, over all its element's atoms, and its marks are the means around their 10% and 90% points. Its count includes its share of the bonds, so a formally empty shell has one too.", "What a shell has below the lowest energy that is counted, as in the 2s bands of N, O and F, is left out, so its count can be short.", "In our tests against measurement (in arXiv:1505.05245 and arXiv:2007.11150), r²SCAN put the d states of Zn and Cd 1.6 to 3.2 eV too high.", "Energies are from the valence-band top, and states are counted down to −12 eV, or −17 for Zn 3d and Sb 5s. A shell may have gaps between its marks, so its centre is a mean and needn't be a level. Weight in a distant band can pull a mark far out, and the centre too.", "The shares of the highest filled and the lowest empty state are means over any states that are degenerate with them. Those within 0.3 eV can differ, since a flatter band nearby can outweigh that state.", "The rest of the states lies in shells that aren't named, such as most elements' outer s, or in no orbital, as between the atoms. Most metals' empty p shells aren't projected on, so their neighbours' counts and shares take in part of that weight.", "These states are calculated without spin–orbit coupling, which would split Br 4p and Sb 5p.", "The remaining notes are on the crystal's structure and ground state.", "The gap in r²SCAN+rVV10 is typically 20 to 30% too narrow, by our tests."], "values": {"filled_shells": {"Zn 3d": {"electrons_per_atom": 10.0, "centre_eV": -5.75, "lower_mark_eV": -6.5, "upper_mark_eV": -4.0}, "Sb 5s": {"electrons_per_atom": 1.6, "centre_eV": -6.66, "lower_mark_eV": -9.9, "upper_mark_eV": -0.7}, "Sb 5p": {"electrons_per_atom": 1.5, "centre_eV": -4.2, "lower_mark_eV": -6.7, "upper_mark_eV": -1.3}, "O 2p": {"electrons_per_atom": 5.1, "centre_eV": -4.1, "lower_mark_eV": -7.5, "upper_mark_eV": -1.6}, "Br 4p": {"electrons_per_atom": 5.6, "centre_eV": -1.91, "lower_mark_eV": -4.3, "upper_mark_eV": -0.6}}, "shares_within_0.3_eV_of_the_valence_band_top_percent": {"Br 4p": 41, "O 2p": 28, "Sb 5s": 18, "Sb 5p": 8, "Zn 3d": 2, "the rest": 2}, "shares_within_0.3_eV_of_the_conduction_band_bottom_percent": {"Sb 5p": 47, "O 2p": 15, "Br 4p": 3, "Sb 5s": 2, "the rest": 33}, "shares_of_the_highest_filled_state_percent": {"Br 4p": 39, "O 2p": 29, "Sb 5s": 20, "Sb 5p": 9, "Zn 3d": 1, "the rest": 2}, "shares_of_the_lowest_empty_state_percent": {"Sb 5p": 45, "O 2p": 19, "Sb 5s": 3, "Br 4p": 2, "the rest": 30}}, "structure": {"cell": {"a": 6.643, "b": 4.024, "c": 6.978, "beta": 91.06}, "sites": [["Zn", "2e", 0.1046, 0.25, 0.1276], ["Sb", "2e", 0.1757, 0.25, 0.62], ["O", "2e", 0.006, 0.25, 0.8559], ["O", "2e", 0.9532, 0.25, 0.399], ["Br", "2e", 0.4482, 0.25, 0.2175]], "relaxed_in": "r²SCAN+rVV10", "starting_structure": "a calculated one from the Alexandria database"}, "ground_state": {"method": "r²SCAN+rVV10", "program": "our DFT code", "energy_above_hull_meV_per_atom": 32, "magnetic_order": "none"}, "run_times": {"this_property": ["Our DFT code, r²SCAN+rVV10 single point with density of states (10 atoms, 96 k-points, 1,008-point k-mesh for the density of states): 43 s on 16 vCPUs (Intel Xeon)."]}}